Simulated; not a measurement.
{"material": "amorphous Zr₆₂Ni₃₈", "nominal_atomic_percent": {"Ni": 38.0, "Zr": 62.0}, "how_its_cells_were_made": "The learned potential PET-MAD-S 1.6 cooled 6 melts of about 100 atoms (starting temperature 1900 to 2300 K) at 15 to 18 K/ps, with its pressure corrected to DFT's, to 45% of their starting temperature, and then to 300 K in a few ps. VASP, in r²SCAN at one k-point, without spin, then relaxed each glass's atoms and volume at 0 K. So fast a quench leaves more disorder than a real glass has, and the composition may really crystallise or unmix.", "cell": "Number 2 of 6. One cell's values scatter about the glass's.", "atoms_in_the_cell": {"Ni": 38, "Zr": 62}, "structure": {"method": "A learned potential's quench, relaxed in r²SCAN by VASP.", "cubic_cell_side_angstrom": 12.214, "positions_angstrom": {"Ni": [[2.55, 2.89, 6.73], [5.44, 5.84, 6.9], [10.43, 7.24, 10.35], [12.01, 8.66, 4.16], [8.52, 8.45, 6.11], [6.87, 10.2, 4.23], [5.75, 0.37, 7.57], [0.47, 11.92, 2.5], [3.04, 5.29, 6.23], [6.84, 7.74, 8.06], [11.28, 2.47, 8.62], [1.01, 11.4, 0.1], [1.44, 5.29, 9.73], [11.83, 10.22, 8.46], [11.06, 9.29, 6.3], [0.46, 1.96, 11.58], [8.92, 10.78, 5.61], [1.8, 4.89, 1.81], [5.28, 6.51, 9.44], [3.45, 8.56, 4.95], [6.36, 4.36, 8.85], [8.89, 4.02, 9.15], [6.53, 4.87, 4.56], [4.29, 1.64, 3.41], [8.5, 6.56, 4.38], [7.3, 2.74, 10.65], [4.88, 10.84, 0.31], [3.19, 11.83, 1.87], [9.41, 2.14, 1.63], [4.37, 10.44, 8.16], [9.42, 10.36, 0.63], [6.95, 7.11, 12.11], [7.86, 2.93, 5.35], [9.9, 11.58, 10.57], [10.22, 5.9, 8.18], [11.6, 4.44, 4.71], [7.86, 0.27, 9.42], [9.66, 1.06, 5.42]], "Zr": [[0.18, 0.06, 9.73], [1.98, 10.16, 3.51], [9.65, 8.59, 8.3], [10.14, 3.4, 6.61], [7.08, 0.47, 5.32], [4.94, 3.0, 5.68], [1.9, 7.3, 2.47], [5.71, 4.75, 11.55], [1.37, 7.26, 5.46], [7.0, 10.23, 7.54], [4.97, 1.8, 0.49], [11.05, 0.36, 0.64], [1.77, 3.91, 4.23], [7.08, 9.56, 1.12], [9.83, 12.0, 7.75], [5.25, 8.77, 10.68], [4.48, 10.82, 5.57], [0.37, 1.4, 6.67], [3.83, 7.95, 7.55], [2.87, 7.09, 10.51], [7.82, 0.53, 0.06], [5.69, 11.62, 10.13], [6.29, 7.89, 5.29], [9.85, 1.97, 10.53], [7.87, 5.52, 6.77], [11.39, 1.93, 3.68], [0.67, 4.76, 7.17], [5.66, 11.88, 2.63], [11.25, 6.43, 2.93], [9.48, 7.38, 0.52], [8.93, 11.98, 2.9], [1.52, 2.68, 9.38], [3.25, 0.57, 7.86], [4.23, 6.12, 4.24], [11.23, 4.76, 10.24], [11.56, 9.48, 1.82], [0.38, 6.76, 12.17], [6.9, 6.15, 2.35], [9.16, 8.9, 3.63], [2.63, 4.02, 11.82], [2.58, 9.47, 0.46], [8.19, 9.68, 10.53], [6.98, 2.52, 2.71], [11.72, 3.81, 1.11], [1.44, 10.3, 6.63], [2.95, 0.36, 11.18], [9.21, 4.25, 3.56], [1.86, 1.74, 1.65], [8.02, 6.31, 9.96], [11.56, 9.54, 11.03], [11.37, 11.27, 4.74], [4.75, 8.83, 2.72], [4.22, 6.67, 0.81], [2.25, 0.73, 4.64], [3.75, 4.66, 8.5], [4.97, 2.27, 9.72], [7.49, 2.3, 7.85], [4.24, 3.95, 2.3], [0.38, 7.56, 8.56], [2.34, 9.94, 9.65], [8.67, 4.16, 0.25], [10.67, 6.75, 5.88]]}}, "density": {"method": "The volume that VASP's r²SCAN gave after the learned potential's quench.", "known_error": "Against 31 measured amorphous metals it was 3% high on average, and its root-mean-square error in a change was 9%.", "g_per_cm3": 7.19}, "resistivity": {"method": "Calculated by the Kubo–Greenwood formula, in r²SCAN without spin, by our plane-wave PAW DFT code, at 500 eV on a shifted 3×3×3 mesh. The formula's delta function is broadened to a half-width of 0.1 eV at 1/e of its height. The conductivity is averaged over the axes. The structure is VASP's relaxed one, with no thermal motion, so the temperature enters only by the Fermi function. Spin–orbit coupling, localisation beyond the cell, and a real sample's impurities, voids and surfaces are left out.", "known_error": "It narrowly missed our bar on 93 measured amorphous metals with under 40% of Mn, Fe and Co. It was about 10% low on average, and the root-mean-square error of the logarithm was 26% (32% among films), against 53% for one constant. By a split made afterwards, the 71 that are based on transition metals give 21% against 28%, with 83% of clearly different pairs in the right order, where our bar is 85%. All ten that measure over 300 µΩ cm came out at 0.4 to 0.7 of that. Only one of the 93 held nitrogen, and none was a boride or phosphide of an early transition metal.", "at_300_k_microohm_cm": 170.0, "at_other_broadenings_microohm_cm": {"0.05 eV": 175.0, "0.2 eV": 164.0, "0.4 eV": 157.0}, "notes_on_the_results": {"cautions": ["Among the checked alloys that were calculated at 100 to 200 µΩ cm, one constant did as well as this method (22%), so a small difference from another such alloy may not be real."]}}, "density_of_states": {"method": "Our sums over the same levels, in r²SCAN without spin, by our plane-wave PAW DFT code, each broadened by exp(−x²/s²) with s = 0.15 eV, and counting both spins.", "known_error": "It wasn't checked against measurements. A measured Sommerfeld coefficient is larger than the bare one, by the electrons' coupling to vibrations and spins.", "at_the_fermi_level_per_ev_and_atom": 0.93}, "run_times": ["r²SCAN ground state and Kubo–Greenwood sums in our DFT code (100 atoms): 375 s on 16 vCPUs (AMD EPYC)."]}